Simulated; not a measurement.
{"formula": "Gd2Be2GeO7", "space_group": "P-42_1m", "property": "effective masses", "method": {"name": "r²SCAN without spin–orbit coupling or phonons, as the bare bands' conductivity masses, averaged over each edge's carriers at 300 K", "program": "The DFT code and BoltzTraP2 26.3.1", "known_error": "We have no test on magnets or on bands as narrow as its electrons' and holes', whose masses depend strongly on the functional, and whose real carriers often hop as small polarons."}, "notes": ["A carrier's mass is the harmonic mean over directions.", "The distance to the next band is the least at one k-point, among the states within 0.1 eV of the edge.", "The masses are averaged over magnetic domains.", "Spin–orbit coupling on its heavy atoms can change the masses markedly.", "The moments are held in their order, which a real crystal may have lost at 300 K. Another order, even of nearly the same energy, can halve or double a heavy mass.", "Values are capped at 50 mₑ. A heavier mass is only rough, and the interpolation's noise can make it far too light.", "The remaining notes are on the crystal's structure and ground state.", "The gap in r²SCAN is typically 20 to 30% too narrow, by our tests.", "r²SCAN can choose the wrong magnetic order, or give one to a crystal that really has none."], "caution": "Some of these results are doubtful; see the notes after them.", "structure": {"cell": {"a": 7.464, "c": 4.826}, "sites": [["Gd", "4e", 0.1588, 0.6588, 0.4957], ["Be", "4e", 0.3653, 0.8653, 0.0451], ["Ge", "2a", 0, 0, 0], ["O", "2c", 0, 0.5, 0.8203], ["O", "4e", 0.3577, 0.8577, 0.7181], ["O", "8f", 0.08, 0.1719, 0.7889]], "relaxed_in": "r²SCAN", "starting_structure": "a measured one from the Crystallography Open Database"}, "values": {"electron_mass_mₑ": "over 50", "electron_masses_by_direction_mₑ": {"in the ab plane": "over 50", "along c": 38}, "electron_density_of_states_mass_mₑ": 25, "effective_density_of_conduction_states_at_300_K_per_cm3": 3.1e+21, "conduction_bottom_at": "R", "distance_to_the_next_conduction_band_of_its_spin_eV": 0.0, "hole_mass_mₑ": 14, "hole_masses_by_direction_mₑ": {"in the ab plane": 22, "along c": 8.4}, "hole_density_of_states_mass_mₑ": 12, "effective_density_of_valence_states_at_300_K_per_cm3": 1.1e+21, "valence_top_at": "R", "distance_to_the_next_valence_band_of_its_spin_eV": 0.0}, "ground_state": {"method": "r²SCAN", "program": "dft", "energy_above_hull_meV_per_atom": 0, "magnetic_order": "antiferromagnetic", "kind_of_order_is_decided_in_this_method": false}, "notes_on_the_results": {"notes": ["Electrons, whose edge lies at R: 110 mₑ in the ab plane and 37.7 along c, with a harmonic mean of 66. Their density-of-states mass, with all bands and valleys, is 24.9 mₑ. At the edge's own wavevector, the next band of its spin lies 0.05 eV higher. Among the states within 0.1 eV of the edge, that vertical distance falls to zero.", "HSE06 puts the conduction bottom at Γ, so the electrons' masses may differ from these.", "The conduction bottom is probably gadolinium's empty 4f level, as it chiefly was in 161 of the 162 similar crystals with such heavy electrons whose edges we analysed. The electrons' masses then depend strongly on where that level falls, and in one repeat a second code's was nearly three times as heavy.", "The remaining notes are on the crystal's structure and ground state.", "The magnetic order is undecided, since the lowest states are too close to rank with confidence."]}, "run_times": {"this_property": ["r²SCAN single point with band energies, 5 runs (24 atoms, 144 k-points, spin-polarised): from 68 s (bands at 66 k-points) to 1.8 min (bands at 277 k-points) on 16 vCPUs (AMD EPYC), summing to 7.3 min.", "BoltzTraP2, band interpolation and Boltzmann transport (24 atoms, 42 bands, 435 irreducible k-points): 17 s on 4 vCPUs (AMD EPYC).", "Together these used 2.0 vCPU-hours."]}}